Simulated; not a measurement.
{"formula": "Y3In4", "space_group": "Immm", "property": "Bader charges", "method": {"name": "r²SCAN, with Bader's analysis of the density", "program": "our DFT code", "known_error": "In our tests on over 100 crystals, our DFT code's and VASP's mean charges of an element differed by 0.01 e in the median, and by about 0.3 e at most, in perchlorates, where our DFT code's match a calculation with all the electrons."}, "notes": ["Sites are numbered by element in the order of the structure's list, and are given only where an element's atoms differ by 0.05 e or more.", "A Bader charge is not an oxidation state: in a salt it's usually smaller, and in an alloy it also counts how the atoms share the space.", "Our own script averages the atoms' charges, and gives any maximum of the density on a bond between two like atoms of a non-metal or metalloid to those atoms.", "Electrons between the atoms, as in an electride, count as an atom's unless the density has a maximum there.", "The remaining notes are on the crystal's structure and ground state.", "r²SCAN can give a metal moments that are too large, or that the real one lacks, and can choose the wrong order."], "caution": "The crystal's structure or ground state is in some doubt; see the notes after the results.", "structure": {"cell": {"a": 3.766, "b": 4.745, "c": 20.76}, "sites": [["Y", "2a", 0, 0, 0], ["Y", "4j", 0.5, 0, 0.3029], ["In", "4i", 0, 0, 0.4323], ["In", "4j", 0.5, 0, 0.1473]], "relaxed_in": "r²SCAN", "starting_structure": "a calculated one from the Alexandria database"}, "values": {"mean_charges_e": {"Y": 1.39, "In": -1.04}, "charges_of_unlike_sites_e": {"Y1": 1.47, "Y2": 1.34, "In1": -0.85, "In2": -1.23}, "mean_basin_volumes_Å3": {"Y": 19.6, "In": 31.7}}, "ground_state": {"method": "r²SCAN", "program": "our DFT code", "energy_above_hull_meV_per_atom": 48, "magnetic_order": "ferromagnetic"}, "notes_on_the_results": {"notes": ["The remaining notes are on the crystal's structure and ground state.", "Another structure of this formula, one from Alexandria in space group R-3, lies 11 meV per atom below the crystal."]}, "run_times": {"this_property": ["Our DFT code, r²SCAN single point with Bader charges (7 atoms, 512 k-points, spin-polarised): 39 s on 16 vCPUs (Intel Xeon)."]}}